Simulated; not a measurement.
{"material": "amorphous Mo₄₁B₄₀W₁₉", "nominal_atomic_percent": {"B": 40.0, "Mo": 41.0, "W": 19.0}, "how_its_cells_were_made": "The learned potential PET-MAD-S 1.6 cooled 6 melts of about 100 atoms (starting temperature 4100 to 4500 K) at 110 to 120 K/ps, with its pressure corrected to DFT's, to 45% of their starting temperature, and then to 300 K in a few ps. VASP, in r²SCAN at one k-point, without spin, then relaxed each glass's atoms and volume at 0 K. So fast a quench leaves more disorder than a real glass has, and the composition may really crystallise or unmix.", "cell": "Number 4 of 5. One cell's values scatter about the glass's.", "atoms_in_the_cell": {"B": 40, "Mo": 41, "W": 19}, "structure": {"method": "A learned potential's quench, relaxed in r²SCAN by VASP.", "cubic_cell_side_angstrom": 10.647, "positions_angstrom": {"B": [[8.4, 0.8, 5.33], [10.0, 8.34, 6.22], [2.42, 3.7, 8.14], [3.57, 3.44, 6.9], [0.88, 2.84, 6.07], [1.76, 7.4, 2.28], [9.65, 4.7, 3.33], [4.56, 9.65, 10.41], [2.25, 9.2, 8.34], [4.68, 6.34, 1.61], [4.98, 5.62, 7.5], [0.82, 4.51, 0.33], [6.4, 9.96, 7.35], [10.08, 4.63, 1.42], [1.48, 8.77, 1.09], [7.96, 5.1, 6.32], [3.46, 3.48, 2.77], [0.79, 1.41, 9.31], [7.08, 6.64, 3.67], [4.2, 5.65, 5.88], [7.25, 6.04, 10.24], [0.9, 10.39, 8.33], [7.48, 9.44, 0.78], [8.52, 3.14, 8.82], [4.5, 1.93, 6.97], [6.64, 4.31, 2.19], [6.2, 5.57, 1.04], [8.08, 1.59, 9.8], [7.58, 2.1, 4.4], [9.1, 4.69, 7.64], [0.51, 8.01, 4.86], [8.59, 0.86, 3.44], [10.64, 9.0, 0.26], [1.01, 1.45, 0.6], [1.27, 3.64, 4.56], [3.66, 0.51, 6.05], [2.6, 4.59, 3.84], [6.12, 9.91, 4.01], [0.04, 5.72, 7.74], [9.16, 9.63, 1.11]], "Mo": [[0.79, 5.91, 3.65], [3.98, 10.56, 3.88], [1.75, 9.43, 3.34], [9.12, 6.97, 4.59], [3.6, 8.51, 1.65], [7.85, 0.86, 1.24], [7.15, 3.55, 0.02], [10.4, 1.02, 6.81], [8.29, 2.79, 6.56], [0.36, 8.07, 8.66], [1.96, 9.46, 6.15], [1.07, 3.22, 2.34], [8.61, 8.0, 10.18], [7.58, 4.45, 4.25], [1.57, 1.11, 4.7], [10.12, 4.75, 5.69], [6.75, 10.23, 9.6], [8.69, 9.87, 7.57], [8.76, 6.97, 7.43], [10.47, 0.51, 2.15], [2.66, 5.42, 1.59], [6.07, 7.8, 0.51], [2.98, 1.37, 1.97], [4.57, 3.44, 8.81], [2.19, 10.5, 10.29], [1.79, 5.55, 9.17], [6.53, 1.78, 8.19], [4.76, 1.38, 10.5], [4.91, 5.15, 3.66], [9.92, 2.37, 4.4], [2.92, 7.13, 4.52], [6.3, 6.5, 5.83], [4.87, 5.84, 9.83], [3.19, 7.84, 9.9], [5.66, 2.31, 2.94], [9.91, 2.69, 10.64], [9.92, 9.95, 4.65], [0.2, 3.38, 8.13], [2.39, 1.48, 7.69], [3.55, 2.66, 4.88], [3.39, 7.24, 7.36]], "W": [[9.79, 0.03, 9.83], [2.06, 4.95, 6.28], [6.02, 0.91, 5.66], [4.27, 10.21, 8.18], [7.45, 8.94, 5.52], [4.79, 9.04, 5.88], [0.51, 6.79, 0.48], [6.14, 7.81, 8.27], [5.72, 3.78, 6.13], [4.68, 3.85, 1.0], [9.42, 5.3, 9.78], [6.96, 4.84, 8.28], [5.28, 7.85, 3.49], [8.3, 5.94, 1.77], [7.72, 8.75, 2.79], [10.29, 8.27, 2.48], [5.57, 10.31, 1.74], [2.24, 2.97, 10.27], [8.59, 3.05, 2.28]]}}, "density": {"method": "The volume that VASP's r²SCAN gave after the learned potential's quench.", "known_error": "Against 31 measured amorphous metals it was 3% high on average, and its root-mean-square error in a change was 9%.", "g_per_cm3": 10.8}, "resistivity": {"method": "Calculated by the Kubo–Greenwood formula, in r²SCAN without spin, by our plane-wave PAW DFT code, at 500 eV on a shifted 3×3×3 mesh. The formula's delta function is broadened to a half-width of 0.1 eV at 1/e of its height. The conductivity is averaged over the axes. The structure is VASP's relaxed one, with no thermal motion, so the temperature enters only by the Fermi function. Spin–orbit coupling, localisation beyond the cell, and a real sample's impurities, voids and surfaces are left out.", "known_error": "It narrowly missed our bar on 93 measured amorphous metals with under 40% of Mn, Fe and Co. It was about 10% low on average, and the root-mean-square error of the logarithm was 26% (32% among films), against 53% for one constant. By a split made afterwards, the 71 that are based on transition metals give 21% against 28%, with 83% of clearly different pairs in the right order, where our bar is 85%. All ten that measure over 300 µΩ cm came out at 0.4 to 0.7 of that. Only one of the 93 held nitrogen, and none was a boride or phosphide of an early transition metal.", "at_300_k_microohm_cm": 155.0, "at_other_broadenings_microohm_cm": {"0.05 eV": 163.0, "0.2 eV": 150.0, "0.4 eV": 146.0}, "notes_on_the_results": {"cautions": ["Among the checked alloys that were calculated at 100 to 200 µΩ cm, one constant did as well as this method (22%), so a small difference from another such alloy may not be real."]}}, "density_of_states": {"method": "Our sums over the same levels, in r²SCAN without spin, by our plane-wave PAW DFT code, each broadened by exp(−x²/s²) with s = 0.15 eV, and counting both spins.", "known_error": "It wasn't checked against measurements. A measured Sommerfeld coefficient is larger than the bare one, by the electrons' coupling to vibrations and spins.", "at_the_fermi_level_per_ev_and_atom": 0.47}, "run_times": ["r²SCAN ground state and Kubo–Greenwood sums in our DFT code (100 atoms): 122 s on 16 vCPUs (AMD EPYC)."]}